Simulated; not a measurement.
{"material": "amorphous La₅₂Nb₄₈ oxide", "family": "optical oxide films and glasses", "design": {"base": "La", "second": "Nb", "second_percent": 48, "third": null, "third_percent": 0, "fourth": null, "fourth_percent": 0}, "nominal_atomic_percent": {"La": 17.45, "Nb": 16.11, "O": 66.44}, "method": "One cell of this glass, which learned potentials quenched from the melt and DFT then relaxed. One cell's values scatter about the glass's. Springs kept the hot anions from pairing. So fast a quench leaves more disorder than a real glass has, and the composition may really crystallise or unmix. VASP then calculated the cells in r²SCAN+rVV10 at one k-point, without spin. A cell counts as relaxed if no force is over 0.15 eV/Å. A learned potential proposes how the ions follow a strain or a field, and directions in which it slides are pinned. That can leave one cell's modulus a fifth too high. The moduli are Voigt's averages, an upper bound. Neighbours are counted within 1.32 times the cation's usual distance to its three nearest anions, and their means are over the cations. The mean bond length averages each kind of bond's median. The formation energy is from the elements' crystals and molecules, whose runs had their own cutoff and k-meshes, with no correction. The electrons' responses are plain r²SCAN's. The spectrum is of independent electrons on a finer mesh, with the empty bands raised by HSE06's shift. Tauc's line is fitted where α is 30,000 to 200,000 per cm, and no gap is given where it ends well below the cells' lowest transitions. The index is at 633 nm, from ε∞ in a finite field, with that spectrum's dispersion.", "check_against_measurements": {"summary": "Against measurements on dense films and bulk glasses of oxides and oxynitrides, this method's mean error, and its root-mean-square error in a change, were: density 1% low and 5% (45 cases); Young's modulus 18% low and 21% (29 cases); index 1% high and 3% (34 cases); dielectric constant κ 3% low and 37% (76 cases); Tauc gap 13% low and 23% (31 cases, and 1 with no value). Over amorphous materials of all sorts, they were 1% high and 2% for 50 bond lengths, and 1% high and 13% for 53 coordination numbers. No formation energy or thermal conductivity was compared.", "properties": {"density": {"bar": "met", "least_change_taken_as_resolved": "12%"}, "Young's modulus": {"bar": "missed, with an error in a change of 21% (23% among films), against a bar of 11% and 64% for predicting no change", "least_change_taken_as_resolved": "26%"}, "refractive index": {"bar": "missed, with an error in a change of 4.1% among films, against a bar of 3.5% and 19% for predicting no change", "least_change_taken_as_resolved": "7%"}, "dielectric constant κ": {"bar": "missed, with an error in a change of 37% (45% among films), against a bar of 15% and 90% for predicting no change", "least_change_taken_as_resolved": "57%"}, "Tauc gap": {"bar": "missed, with an error in a change of 23%, against a bar of 9% and 39% for predicting no change", "least_change_taken_as_resolved": "26%"}, "mean bond length": {"bar": "missed, with an error in a change of 2.7% among films, against a bar of 2% and 22% for predicting no change", "least_change_taken_as_resolved": "4%"}, "mean coordination number": {"bar": "missed, with an error in a change of 13% (15% among films), against a bar of 10% and 69% for predicting no change", "least_change_taken_as_resolved": "17%"}}}, "known_limit": "In the comparison with measurements, five of nine films with much La or Zr had a calculated κ of 1.6 to 1.8 times the measured one, though two of LaLuO₃ had a third too little. So a rise in κ that comes from adding either may not be real.", "atoms_in_the_cell": {"La": 18, "Nb": 16, "O": 67}, "density_g_per_cm3": 5.635, "youngs_modulus_gpa": 81.987, "mean_coordination": 6.618, "mean_bond_length_angstrom": 2.29, "formation_energy_ev_per_atom": -3.394, "bulk_modulus_gpa": 95.161, "shear_modulus_gpa": 30.222, "failures": [], "structure_from_the_learned_potential": {"cubic_cell_side_angstrom": 11.442, "positions_angstrom": {"La": [[6.179, 3.03, 4.149], [10.855, 9.613, 8.948], [9.993, 2.975, 5.59], [1.501, 7.922, 1.671], [2.396, 3.702, 6.174], [9.53, 6.577, 6.899], [2.939, 10.129, 10.338], [7.126, 8.162, 9.468], [1.918, 7.8, 6.272], [4.721, 1.803, 8.644], [1.172, 1.562, 2.955], [9.677, 5.171, 11.393], [6.619, 8.519, 4.812], [1.194, 2.165, 10.092], [7.357, 0.341, 0.383], [10.599, 9.275, 4.445], [7.766, 11.425, 7.123], [5.34, 7.617, 1.328]], "Nb": [[4.128, 2.068, 0.803], [0.519, 5.506, 3.925], [11.022, 10.72, 1.068], [8.793, 8.663, 0.963], [8.434, 5.844, 3.195], [0.919, 6.227, 9.368], [2.321, 4.989, 0.45], [4.837, 9.707, 7.718], [4.228, 0.442, 5.297], [4.246, 10.668, 2.46], [8.576, 0.523, 3.652], [6.974, 4.475, 7.679], [1.488, 0.58, 6.973], [4.265, 6.081, 4.241], [5.954, 4.416, 10.679], [8.935, 2.524, 9.006]], "O": [[5.327, 4.37, 8.919], [8.911, 4.144, 7.435], [0.927, 9.869, 0.067], [5.775, 2.364, 10.987], [11.364, 1.069, 0.777], [7.861, 7.738, 2.309], [4.944, 9.094, 9.61], [4.091, 4.217, 4.51], [10.276, 5.714, 2.708], [4.381, 7.328, 5.584], [6.226, 8.546, 7.271], [7.6, 1.549, 2.46], [9.698, 10.135, 11.139], [1.861, 4.526, 10.044], [3.28, 10.432, 4.055], [10.551, 8.61, 1.773], [4.96, 1.983, 6.08], [7.061, 2.496, 8.052], [0.734, 3.58, 4.143], [8.378, 10.357, 4.831], [3.28, 1.051, 10.487], [2.206, 2.981, 0.856], [3.013, 0.765, 1.907], [8.3, 4.372, 4.294], [6.256, 4.665, 6.079], [10.548, 6.113, 9.115], [4.228, 4.232, 0.127], [1.562, 5.369, 2.199], [8.693, 7.277, 4.746], [9.579, 1.484, 7.58], [5.69, 9.48, 2.841], [7.11, 9.354, 0.233], [8.958, 7.392, 11.065], [1.003, 0.01, 8.79], [5.156, 0.269, 0.961], [3.571, 7.093, 2.847], [10.883, 5.319, 5.481], [2.456, 1.327, 5.191], [8.421, 1.036, 9.914], [5.499, 10.497, 5.907], [10.405, 3.216, 9.997], [5.863, 11.209, 8.494], [0.617, 10.696, 6.059], [7.815, 4.038, 10.141], [2.544, 2.367, 8.085], [11.075, 8.275, 6.724], [3.113, 9.0, 7.787], [1.223, 8.045, 9.469], [6.169, 6.235, 10.995], [4.899, 2.874, 2.193], [5.204, 0.685, 3.718], [8.747, 9.494, 8.221], [0.488, 2.134, 6.638], [0.412, 10.62, 2.786], [1.636, 5.832, 7.665], [7.934, 1.547, 5.173], [6.06, 6.245, 3.555], [2.171, 5.799, 4.94], [7.904, 5.096, 1.567], [3.517, 9.385, 1.172], [9.024, 10.703, 2.096], [10.27, 1.215, 3.861], [7.481, 6.23, 8.157], [3.453, 11.414, 7.216], [3.168, 6.637, 0.288], [0.643, 7.555, 3.931], [0.564, 6.058, 11.436]]}}, "structure_relaxed_by_dft": {"cubic_cell_side_angstrom": 11.424, "positions_angstrom": {"La": [[6.17, 3.023, 4.156], [10.843, 9.591, 8.93], [9.978, 2.97, 5.577], [1.492, 7.905, 1.655], [2.401, 3.702, 6.167], [9.517, 6.559, 6.889], [2.942, 10.105, 10.308], [7.113, 8.158, 9.456], [1.903, 7.763, 6.278], [4.726, 1.801, 8.632], [1.169, 1.545, 2.977], [9.662, 5.177, 11.363], [6.613, 8.49, 4.813], [1.19, 2.154, 10.096], [7.356, 0.355, 0.378], [10.577, 9.272, 4.436], [7.744, 11.41, 7.119], [5.339, 7.597, 1.326]], "Nb": [[4.121, 2.067, 0.808], [0.517, 5.496, 3.899], [11.005, 10.699, 1.06], [8.768, 8.666, 0.974], [8.404, 5.824, 3.185], [0.924, 6.214, 9.352], [2.324, 4.972, 0.439], [4.831, 9.676, 7.695], [4.217, 0.448, 5.295], [4.247, 10.652, 2.462], [8.554, 0.527, 3.653], [6.954, 4.474, 7.671], [1.486, 0.6, 6.978], [4.252, 6.075, 4.24], [5.957, 4.402, 10.674], [8.933, 2.535, 8.973]], "O": [[5.322, 4.354, 8.911], [8.904, 4.132, 7.421], [0.924, 9.846, 0.051], [5.784, 2.363, 10.981], [11.352, 1.067, 0.775], [7.837, 7.718, 2.299], [4.922, 9.074, 9.6], [4.089, 4.207, 4.5], [10.25, 5.689, 2.688], [4.352, 7.352, 5.569], [6.222, 8.512, 7.25], [7.607, 1.561, 2.445], [9.672, 10.143, 11.12], [1.848, 4.507, 10.028], [3.279, 10.436, 4.071], [10.538, 8.589, 1.756], [4.931, 2.004, 6.088], [7.049, 2.487, 8.013], [0.731, 3.568, 4.128], [8.364, 10.327, 4.834], [3.295, 1.055, 10.481], [2.191, 2.973, 0.866], [3.021, 0.775, 1.929], [8.281, 4.334, 4.262], [6.241, 4.698, 6.069], [10.535, 6.121, 9.087], [4.206, 4.205, 0.105], [1.545, 5.369, 2.188], [8.673, 7.242, 4.723], [9.581, 1.474, 7.561], [5.677, 9.456, 2.858], [7.087, 9.345, 0.237], [8.947, 7.4, 11.042], [0.998, 0.018, 8.799], [5.165, 0.264, 0.984], [3.557, 7.057, 2.829], [10.857, 5.309, 5.459], [2.448, 1.336, 5.189], [8.391, 1.054, 9.884], [5.497, 10.485, 5.909], [10.397, 3.216, 9.989], [5.857, 11.173, 8.499], [0.617, 10.693, 6.064], [7.81, 4.04, 10.096], [2.527, 2.352, 8.078], [11.051, 8.262, 6.703], [3.098, 8.998, 7.765], [1.245, 8.034, 9.432], [6.138, 6.231, 10.958], [4.902, 2.872, 2.191], [5.223, 0.691, 3.734], [8.737, 9.474, 8.214], [0.48, 2.148, 6.637], [0.421, 10.591, 2.778], [1.649, 5.793, 7.654], [7.919, 1.543, 5.17], [6.053, 6.236, 3.551], [2.174, 5.789, 4.922], [7.859, 5.092, 1.547], [3.513, 9.379, 1.183], [9.008, 10.668, 2.111], [10.257, 1.203, 3.856], [7.485, 6.217, 8.164], [3.451, 11.405, 7.218], [3.174, 6.62, 0.27], [0.639, 7.541, 3.916], [0.555, 6.049, 11.409]]}}, "run_times": ["melt and quench on the learned potential PET-MAD-S 1.6 (with VASP's single points, to correct its pressure), 3 runs (101 atoms): 6,764 to 7,270 s each on 4 vCPUs (AMD EPYC).", "r²SCAN+rVV10 relaxation in VASP, 6 runs (101 to 102 atoms): 651 to 4,820 s each on 16 vCPUs (AMD EPYC).", "r²SCAN response to a field in VASP, 4 runs (101 to 102 atoms): 2,461 to 6,335 s each on 16 vCPUs (AMD EPYC, Intel Xeon).", "r²SCAN response to a field in VASP (again, by damped steps, as the Born charges had missed their sum rule) (101 atoms): 6,390 s on 16 vCPUs (AMD EPYC).", "r²SCAN+rVV10 force constants in VASP, 4 runs (101 to 102 atoms): 870 to 1,721 s each on 16 vCPUs (AMD EPYC, Intel Xeon).", "r²SCAN+rVV10 elastic constants in VASP, 6 runs (101 to 102 atoms): 1,267 to 2,349 s each on 16 vCPUs (AMD EPYC, Intel Xeon).", "HSE06 levels in VASP, 4 runs (101 to 102 atoms): 354 to 851 s each on 16 vCPUs (AMD EPYC, Intel Xeon).", "r²SCAN optical spectrum in VASP, 4 runs (101 to 102 atoms): 1,169 to 1,875 s each on 16 vCPUs (AMD EPYC, Intel Xeon).", "melt and quench on the learned potential PET-MAD-S 1.6, 3 runs (101 to 102 atoms): 4,887 to 5,079 s each on 4 vCPUs (Intel Xeon)."]}